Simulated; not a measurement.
{"formula": "NbAuGaAl", "space_group": "Pmmm", "property": "Mössbauer parameters", "of": {"nucleus": "197Au"}, "method": {"name": "r²SCAN", "program": "dft", "known_error": "Those of linear gold(I) were 11 to 38% too small, and those of square-planar gold(III) up to 1.9 mm/s off, most of all where the measured one is near zero."}, "notes": ["Spin–orbit coupling is left out, which can move the gradients at and beside Au. In our tests it moved some heavy elements' by next to nothing, and Bi's in Bi₂Se₃ by over half.", "The line was fitted to shifts from −1.47 to +2.45 mm/s, so one outside that range may be further off."], "values": {"sites": {"Au": {"isomer_shift_mm_per_s": null, "quadrupole_splitting_mm_per_s": 3.06, "Vzz_1e21_V_per_m2": 28.3, "asymmetry": 0.34, "Vzz_axis": "along a"}}}, "structure": {"cell": {"a": 3.775, "b": 4.062, "c": 4.209}, "sites": [["Nb", "1a", 0, 0, 0], ["Au", "1g", 0, 0.5, 0.5], ["Ga", "1f", 0.5, 0.5, 0], ["Al", "1d", 0.5, 0, 0.5]], "relaxed_in": "r²SCAN", "starting_structure": "a calculated one from the Alexandria database"}, "ground_state": {"method": "r²SCAN", "program": "dft", "energy_above_hull_meV_per_atom": 35, "magnetic_order": "none"}, "notes_on_the_results": {"notes": ["The parameters are for atoms at rest. Velocities are for the γ ray of 77.3 keV. The splitting has the sign of eQVzz, for the ground level's tabulated quadrupole moment Q of +547 mb (Stone, IAEA, INDC(NDS)-0833, 2021).", "At Au the isomer shift comes out as +3.44 mm/s.", "By Löwdin's projections in the DFT code, Au's d orbitals hold 9.55 electrons, and dxy + dx²−y² − (dxz + dyz)/2 − dz² is −0.04, with z along the axis of Vzz. These counts move charge from anions to cations, so they compare only between sites with like neighbours, and to about 0.03 electron. A positive imbalance makes Vzz more positive, but uneven p orbitals, which aren't counted, often outweigh it.", "The isomer shift is against a source in Pt, from the density at the nucleus by a straight line that is fitted to the measured shifts of 12 sites. It misses those by nearly a fifth of their range, so the shift isn't given as a value."]}, "run_times": {"this_property": ["r²SCAN single point with electric field gradients (4 atoms, 15,162 k-points): 3.5 min on 4 vCPUs (Intel Xeon).", "r²SCAN single point with electric field gradients on a coarser k-mesh as a check (4 atoms, 5,880 k-points): 53 s on 4 vCPUs (Intel Xeon).", "r²SCAN single point (4 atoms, 3,276 k-points): 35 s on 4 vCPUs (AMD EPYC).", "Together these used 20 vCPU-minutes."]}}